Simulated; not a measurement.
{"formula": "ZnNi2F6", "space_group": "P4_2/mnm", "property": "band gap and magnetic moments under pressure", "method": {"name": "r²SCAN+U (U = 2.4 eV on Ni), from cells of slightly less and more volume with the shape and atoms relaxed, at 0 K", "program": "dft", "known_error": "In our tests of r²SCAN on nine mostly stiff crystals without moments, the gap's dE/d ln V was on average 1.0 eV from the measured one and its dE/dP 7 meV per GPa, though a soft crystal's error per GPa can be many times that, and those tests say nothing of a magnet's slopes."}, "notes": ["The remaining notes are on the crystal's structure and ground state.", "In our tests on five chlorides and bromides, the gap in r²SCAN with a U was up to 1.5 eV too narrow. We have tested no fluoride, whose gap may be several eV too narrow.", "r²SCAN+U can choose the wrong magnetic order, or give one to a crystal that really has none."], "values": {"gap_slope_with_pressure_meV_per_GPa": 14.7, "gap_slope_with_log_volume_eV": -1.78, "least_direct_gap_slope_with_log_volume_eV": -1.78, "log_moment_slope_with_log_volume": 0.04, "hydrostatic_bulk_modulus_GPa": 121}, "structure": {"cell": {"a": 4.675, "c": 9.289}, "sites": [["Zn", "2a", 0, 0, 0], ["Ni", "4e", 0, 0, 0.3332], ["F", "4f", 0.305, 0.305, 0], ["F", "8j", 0.3027, 0.3027, 0.3322]], "relaxed_in": "r²SCAN+U (U = 2.4 eV on Ni)", "starting_structure": "a calculated one from the Alexandria database"}, "ground_state": {"method": "r²SCAN+U", "program": "dft", "energy_above_hull_meV_per_atom": 1, "band_gap_eV": 4.84, "magnetic_order": "antiferromagnetic"}, "notes_on_the_results": {"notes": ["With 2% less and more volume (steps of 0.02 in ln V), and the shape and atoms relaxed, in the same magnetic order, the pressure changes by +2.55 and −2.31 GPa, which is a bulk modulus of 121 GPa. Each 1% of volume changes a by 0.40% and c by 0.20%.", "The r²SCAN+U gap changes by +36 meV when squeezed and by −35 meV when stretched, so dE/d ln V is −1.78 eV and dE/dP is 14.7 meV per GPa.", "The gap stays direct, so the least direct gap has nearly the same slope.", "The integral of the spin density's size, which is 0.43 μB per atom, changes by −0.08% when squeezed and by +0.08% when stretched, so d ln m/d ln V is 0.04."]}, "run_times": {"this_property": ["r²SCAN+U relaxation in a fixed cell, 5 runs (18 atoms, 192 k-points, spin-polarised): from 22 s (3 steps) to 42 s (4 steps) on 16 vCPUs (AMD EPYC), summing to 2.5 min.", "r²SCAN+U single point with band energies, 3 runs (18 atoms, 192 k-points, bands at 30 k-points, spin-polarised): 18 to 23 s each on 16 vCPUs (AMD EPYC), summing to 61 s.", "Together these used 56 vCPU-minutes."]}}